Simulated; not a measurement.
{"formula": "CsZnScTe3", "space_group": "Cmcm", "property": "orbital make-up of the electronic states", "method": {"name": "r²SCAN+rVV10, with Löwdin's projections of the states", "program": "our DFT code", "known_error": "In our tests on 61 crystals, our DFT code and VASP agreed within 0.05 eV on a centre and 1 point on a share nine times in ten, but another choice of orbitals often changes a share by 10 to 60% of itself, and typically moves a centre by 0.1 eV, or by 0.3 for an early metal's d and 0.7 for a metal's p."}, "notes": ["Our DFT code projects the states on free atoms' orbitals, made orthogonal by Löwdin's method, and our own script averages over energy, so counts and shares are approximate.", "A shell's centre is the mean energy of the middle 80% of its filled states, over all its element's atoms, and its marks are the means around their 10% and 90% points. Its count includes its share of the bonds, so a formally empty shell has one too.", "In our tests against measurement (in arXiv:1505.05245 and arXiv:2007.11150), r²SCAN put the d states of Zn and Cd 1.6 to 3.2 eV too high.", "Energies are from the valence-band top, and states are counted down to −17 eV. A shell may have gaps between its marks, so its centre is a mean and needn't be a level. Weight in a distant band can pull a mark far out, and the centre too.", "The shares of the highest filled and the lowest empty state are means over any states that are degenerate with them. Those within 0.3 eV can differ, since a flatter band nearby can outweigh that state.", "The rest of the states lies in shells that aren't named, such as most elements' outer s, or in no orbital, as between the atoms. Most metals' empty p shells aren't projected on, so their neighbours' counts and shares take in part of that weight.", "The empty d shell of Cs isn't projected on, so the other atoms' shares take in part of that weight.", "The d shell of Sc is wide enough to take in part of the neighbours' states, so its weight in the filled states can be too high.", "These states are calculated without spin–orbit coupling, which would split Cs 5p and Te 5p.", "The remaining notes are on the crystal's structure and ground state.", "The gap in r²SCAN+rVV10 is typically 20 to 30% too narrow, by our tests.", "With spin–orbit coupling a gap in r²SCAN+rVV10 is usually too narrow, so it needn't be nearer the real one than the gap without."], "values": {"filled_shells": {"Cs 5p": {"electrons_per_atom": 6.0, "centre_eV": -8.85, "lower_mark_eV": -9.1, "upper_mark_eV": -8.7}, "Zn 3d": {"electrons_per_atom": 10.0, "centre_eV": -7.15, "lower_mark_eV": -7.2, "upper_mark_eV": -7.1}, "Sc 3d": {"electrons_per_atom": 1.7, "centre_eV": -2.28, "lower_mark_eV": null, "upper_mark_eV": -1.3}, "Te 5s": {"electrons_per_atom": 1.8, "centre_eV": -10.89, "lower_mark_eV": -11.6, "upper_mark_eV": -8.4}, "Te 5p": {"electrons_per_atom": 4.9, "centre_eV": -2.21, "lower_mark_eV": -4.2, "upper_mark_eV": -0.9}}, "shares_within_0.3_eV_of_the_valence_band_top_percent": {"Te 5p": 93, "Sc 3d": 3, "Zn 3d": 1, "the rest": 2}, "shares_within_0.3_eV_of_the_conduction_band_bottom_percent": {"Sc 3d": 85, "Te 5p": 5, "the rest": 9}, "shares_of_the_highest_filled_state_percent": {"Te 5p": 97, "Zn 3d": 1, "the rest": 1}, "shares_of_the_lowest_empty_state_percent": {"Sc 3d": 78, "Te 5p": 4, "the rest": 18}}, "structure": {"cell": {"a": 4.257, "b": 16.747, "c": 11.245}, "sites": [["Cs", "4c", 0, 0.2525, 0.25], ["Zn", "4c", 0, 0.539, 0.25], ["Sc", "4a", 0, 0, 0], ["Te", "4c", 0, 0.9415, 0.25], ["Te", "8f", 0, 0.3822, 0.5491]], "relaxed_in": "r²SCAN+rVV10", "starting_structure": "a calculated one, made by putting other elements into a structure from the Materials Project or the Crystallography Open Database and relaxing it with the learned potential PET-OMat"}, "ground_state": {"method": "r²SCAN+rVV10", "program": "our DFT code", "energy_above_hull_meV_per_atom": 0, "magnetic_order": "none"}, "notes_on_the_results": {"notes": ["Part of Sc 3d lies far down, among the s bands, which pull its lower mark down to −7.1 eV, so that isn't given as a value.", "The highest energy at which Cs 5p holds most of the states is −8.61 eV, and the next band begins 1.30 eV above that."]}, "run_times": {"this_property": ["Our DFT code, r²SCAN+rVV10 single point with density of states (12 atoms, 108 k-points, 980-point k-mesh for the density of states): 38 s on 16 vCPUs (AMD EPYC)."]}}